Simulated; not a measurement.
{"formula": "Th(SeO3)2", "space_group": "P2_1/c", "property": "elastic stiffness", "method": {"name": "r²SCAN, from the stresses under strains of about 1% with the atoms relaxed, at 0 K", "program": "dft", "known_error": "In our tests of r²SCAN on semiconductors and insulators without moments, the bulk modulus was typically 6% from the measured one (167 crystals), and the shear modulus 4%, mostly too high (57)."}, "notes": ["The constants are the independent ones, in Voigt's notation, with x along a and y in the plane of a and b.", "The first three moduli are a polycrystal's, as Hill's means of Reuss's and Voigt's bounds, and they give the sound speeds and the Debye temperature. The hydrostatic bulk modulus is a single crystal's, in the limit of zero pressure. The minimum conductivity is Cahill's estimate of what vibrations alone would carry in the same solid fully disordered, at high temperature, and isn't the crystal's.", "An elastically stable crystal can still have unstable vibrations.", "The values leave out spin–orbit coupling.", "The remaining notes are on the crystal's structure and ground state.", "The gap in r²SCAN is typically 20 to 30% too narrow, by our tests."], "structure": {"cell": {"a": 7.206, "b": 10.872, "c": 8.734, "beta": 125.11}, "sites": [["Th", "4e", 0.245, 0.0983, 0.4843], ["Se", "4e", 0.1946, 0.7145, 0.9321], ["Se", "4e", 0.2884, 0.0673, 0.0663], ["O", "4e", 0.0122, 0.6022, 0.916], ["O", "4e", 0.06, 0.7425, 0.208], ["O", "4e", 0.1666, 0.0903, 0.1841], ["O", "4e", 0.3827, 0.6056, 0.9545], ["O", "4e", 0.4083, 0.2085, 0.0987], ["O", "4e", 0.4766, 0.0194, 0.7863]], "relaxed_in": "r²SCAN", "starting_structure": "a calculated one from the Materials Project"}, "values": {"bulk_modulus_GPa": 42.0, "shear_modulus_GPa": 24.6, "young_modulus_GPa": 61.8, "poisson_ratio": 0.26, "elastically_stable": true, "elastic_constants_GPa": {"C11": 134, "C12": 31.2, "C13": 24.1, "C22": 85.0, "C23": 30.4, "C33": 40.9, "C44": 34.8, "C55": 19.4, "C66": 26.4, "C15": 7.6, "C25": 11.5, "C35": 3.8, "C46": 8.8}, "density_g_per_cm3": 5.77, "hydrostatic_bulk_modulus_GPa": 36.1, "bulk_modulus_bounds_GPa": [36.1, 48.0], "shear_modulus_bounds_GPa": [21.5, 27.8], "universal_anisotropy_index": 1.8, "bulk_over_shear_modulus": 1.71, "young_moduli_along_x_y_z_GPa": [117, 57.5, 28.6], "linear_compressibilities_along_x_y_z_per_TPa": [3.27, 4.51, 19.9], "longitudinal_sound_speed_km_per_s": 3.6, "transverse_sound_speed_km_per_s": 2.07, "mean_sound_speed_km_per_s": 2.3, "debye_temperature_K": 274, "minimum_lattice_thermal_conductivity_W_per_m_K": 0.69}, "ground_state": {"method": "r²SCAN", "program": "dft", "energy_above_hull_meV_per_atom": 0, "magnetic_order": "none"}, "run_times": {"this_property": ["r²SCAN relaxation in a fixed cell for the elastic constants, 9 runs (36 atoms, 40 k-points): from 39 s to 2.1 min (both of those: 7 steps) on 16 vCPUs, summing to 11 min."]}}